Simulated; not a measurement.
{"formula": "YAsO3", "space_group": "R3m", "property": "band gap", "method": {"name": "HSE06, without phonons or spin–orbit coupling, but for the values that name the coupling", "program": "dft"}, "notes": ["HSE06's band edges were sought on its k-mesh, at points where the ground state's bands lie at or near their edges, and where its own levels pointed to a narrower gap. So a place that symmetry doesn't fix is usually taken from those bands, and is only rough.", "Coordinates of k are in the reciprocal axes of the conventional cell."], "values": {"band_gap_eV": 5.55, "gap_type": "indirect", "valence_top_at": "near k = (0.3, 0.39, 0.5)", "conduction_bottom_at": "zone-boundary point k = (0.5, 0, 0.5)", "least_direct_gap_eV": 5.72, "least_direct_gap_at": "zone-boundary point k = (0.5, 0, 0.5)", "band_gap_with_spin_orbit_eV": 5.54}, "structure": {"cell": {"a": 6.092, "c": 8.114}, "sites": [["Y", "3a", 0, 0, 0], ["As", "3a", 0, 0, 0.3554], ["O", "9b", 0.1922, 0.8078, 0.8983]], "relaxed_in": "r²SCAN", "starting_structure": "a calculated one from the Alexandria database"}, "ground_state": {"method": "r²SCAN", "program": "dft", "energy_above_hull_meV_per_atom": 77, "band_gap_eV": 4.67, "magnetic_order": "none"}, "notes_on_the_results": {"notes": ["The gap with spin–orbit coupling is HSE06's, less the 0.01 eV that the coupling takes from the gap in r²SCAN on this structure."], "on_the_method": {"known_error": "In our tests on crystals other than halides to which it gave 4 to 6 eV, HSE06 missed 14 measured band gaps by 0.4 eV on average, nearly always too narrow, and 28 edges of absorption by as much, either way."}}, "run_times": {"this_property": ["HSE06 single point with band energies (5 atoms, 54 k-points, bands at 3 k-points): 9 s on 16 vCPUs (AMD EPYC).", "r²SCAN+SOC single point with band energies (5 atoms, 108 k-points, with a search for the band edges over many further k-points): 6 s on 16 vCPUs (AMD EPYC).", "Together these used 4.0 vCPU-minutes.", "Of these, the runs added for a study of the band edges with spin–orbit coupling (methods run: r²SCAN+SOC) used 96 vCPU-seconds.", "A calculation may also rest on runs that weren't added for it."]}}